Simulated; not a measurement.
{"material": "amorphous Al₇₆Ca₁₃Si₁₁ oxide", "family": "silicate glasses and oxynitrides", "design": {"base": "Al", "second": "Ca", "second_percent": 13, "third": "Si", "third_percent": 11, "fourth": null, "fourth_percent": 0, "nitrogen": 0}, "nominal_atomic_percent": {"Al": 30.52, "Ca": 5.22, "O": 59.84, "Si": 4.42}, "method": "One cell of this glass, which learned potentials quenched from the melt and DFT then relaxed. One cell's values scatter about the glass's. Springs kept the hot anions from pairing. So fast a quench leaves more disorder than a real glass has, and the composition may really crystallise or unmix. VASP then calculated the cells in r²SCAN+rVV10 at one k-point, without spin. A cell counts as relaxed if no force is over 0.15 eV/Å. A learned potential proposes how the ions follow a strain or a field, and directions in which it slides are pinned. That can leave one cell's modulus a fifth too high. The moduli are Voigt's averages, an upper bound. Neighbours are counted within 1.32 times the cation's usual distance to its three nearest anions, and their means are over the cations. The mean bond length averages each kind of bond's median. The formation energy is from the elements' crystals and molecules, whose runs had their own cutoff and k-meshes, with no correction. The electrons' responses are plain r²SCAN's. The spectrum is of independent electrons on a finer mesh, with the empty bands raised by HSE06's shift. Tauc's line is fitted where α is 30,000 to 200,000 per cm, and no gap is given where it ends well below the cells' lowest transitions. The index is at 633 nm, from ε∞ in a finite field, with that spectrum's dispersion.", "check_against_measurements": {"summary": "Against measurements on dense films and bulk glasses of oxides and oxynitrides, this method's mean error, and its root-mean-square error in a change, were: density 1% low and 5% (45 cases); Young's modulus 18% low and 21% (29 cases); index 1% high and 3% (34 cases); dielectric constant κ 3% low and 37% (76 cases); Tauc gap 13% low and 23% (31 cases, and 1 with no value). Over amorphous materials of all sorts, they were 1% high and 2% for 50 bond lengths, and 1% high and 13% for 53 coordination numbers. No formation energy or thermal conductivity was compared.", "properties": {"density": {"bar": "met", "least_change_taken_as_resolved": "12%"}, "Young's modulus": {"bar": "missed, with an error in a change of 21% (23% among films), against a bar of 11% and 64% for predicting no change", "least_change_taken_as_resolved": "26%"}, "refractive index": {"bar": "missed, with an error in a change of 4.1% among films, against a bar of 3.5% and 19% for predicting no change", "least_change_taken_as_resolved": "7%"}, "dielectric constant κ": {"bar": "missed, with an error in a change of 37% (45% among films), against a bar of 15% and 90% for predicting no change", "least_change_taken_as_resolved": "57%"}, "Tauc gap": {"bar": "missed, with an error in a change of 23%, against a bar of 9% and 39% for predicting no change", "least_change_taken_as_resolved": "26%"}, "mean bond length": {"bar": "missed, with an error in a change of 2.7% among films, against a bar of 2% and 22% for predicting no change", "least_change_taken_as_resolved": "4%"}, "mean coordination number": {"bar": "missed, with an error in a change of 13% (15% among films), against a bar of 10% and 69% for predicting no change", "least_change_taken_as_resolved": "17%"}}}, "atoms_in_the_cell": {"Al": 30, "Ca": 5, "O": 58, "Si": 4}, "density_g_per_cm3": 2.919, "youngs_modulus_gpa": 126.159, "mean_coordination": 4.564, "mean_bond_length_angstrom": 1.879, "formation_energy_ev_per_atom": -3.226, "bulk_modulus_gpa": 98.554, "shear_modulus_gpa": 49.026, "failures": [], "structure_from_the_learned_potential": {"cubic_cell_side_angstrom": 10.531, "positions_angstrom": {"Al": [[3.468, 4.488, 7.241], [0.63, 3.344, 7.487], [3.146, 6.995, 8.134], [0.782, 8.118, 6.019], [3.704, 2.521, 5.085], [4.32, 8.21, 2.972], [9.52, 7.045, 3.877], [2.326, 7.401, 0.914], [6.717, 0.637, 8.502], [7.019, 4.164, 0.076], [8.646, 8.421, 7.728], [9.894, 7.436, 0.834], [8.8, 2.352, 5.42], [6.252, 3.108, 7.03], [9.521, 1.826, 1.583], [1.164, 10.109, 1.71], [7.157, 8.183, 4.535], [6.78, 6.774, 9.848], [9.702, 4.775, 1.482], [8.918, 10.151, 10.221], [8.691, 10.431, 3.283], [3.91, 4.973, 10.514], [2.581, 10.436, 4.365], [5.863, 8.44, 7.21], [7.444, 0.061, 5.912], [0.849, 8.483, 8.683], [6.965, 0.944, 1.034], [6.912, 8.32, 1.385], [4.782, 6.353, 5.041], [4.919, 2.039, 10.057]], "Ca": [[2.308, 2.676, 1.919], [2.004, 5.378, 4.641], [4.196, 9.364, 10.004], [0.725, 0.521, 6.575], [6.439, 3.298, 2.91]], "O": [[8.041, 4.297, 1.476], [6.053, 10.266, 7.121], [5.771, 7.987, 0.139], [7.38, 1.837, 6.431], [2.821, 5.756, 1.086], [0.007, 3.247, 1.759], [6.288, 2.644, 0.655], [10.251, 2.555, 6.251], [5.181, 1.758, 4.327], [9.937, 6.253, 2.402], [10.278, 9.015, 7.198], [4.227, 9.741, 4.015], [10.064, 8.815, 10.042], [3.645, 6.886, 3.851], [7.904, 8.862, 6.122], [3.574, 1.023, 9.472], [3.465, 5.31, 8.803], [0.855, 8.286, 1.563], [8.715, 8.608, 3.549], [9.581, 6.943, 8.292], [2.212, 7.701, 9.699], [5.892, 5.086, 4.415], [2.699, 1.184, 5.527], [5.685, 5.332, 10.458], [1.27, 2.048, 8.478], [8.971, 0.625, 4.938], [6.093, 2.404, 8.617], [6.765, 10.169, 4.274], [2.203, 0.477, 2.783], [5.979, 0.423, 10.077], [6.128, 8.018, 2.944], [4.547, 3.26, 6.546], [1.433, 9.388, 5.069], [3.434, 8.604, 1.543], [3.771, 5.976, 6.394], [8.169, 3.741, 4.503], [5.542, 0.467, 2.068], [0.271, 6.845, 4.976], [1.337, 0.696, 0.315], [1.923, 4.097, 6.63], [3.809, 3.251, 0.233], [8.739, 1.347, 0.072], [7.996, 1.513, 2.556], [8.105, 7.245, 0.655], [5.761, 7.7, 5.582], [10.201, 5.785, 0.016], [10.128, 0.252, 2.253], [8.23, 10.166, 8.583], [4.404, 8.166, 8.084], [7.074, 4.62, 6.692], [1.691, 10.058, 8.53], [1.67, 7.446, 7.342], [7.875, 5.217, 9.411], [10.107, 4.287, 8.416], [8.048, 6.441, 4.727], [7.835, 9.816, 1.168], [7.069, 7.67, 8.293], [3.067, 3.565, 3.863]], "Si": [[1.964, 0.89, 9.352], [7.353, 5.013, 5.154], [9.457, 5.55, 9.061], [5.391, 0.315, 3.636]]}}, "structure_relaxed_by_dft": {"cubic_cell_side_angstrom": 10.526, "positions_angstrom": {"Al": [[3.461, 4.488, 7.235], [0.639, 3.344, 7.465], [3.139, 6.99, 8.133], [0.775, 8.111, 6.021], [3.701, 2.52, 5.088], [4.321, 8.204, 2.969], [9.516, 7.045, 3.878], [2.326, 7.402, 0.92], [6.709, 0.627, 8.501], [7.025, 4.161, 0.077], [8.639, 8.429, 7.726], [9.894, 7.439, 0.839], [8.795, 2.345, 5.404], [6.248, 3.102, 7.023], [9.505, 1.842, 1.594], [1.154, 10.112, 1.711], [7.151, 8.182, 4.536], [6.778, 6.768, 9.841], [9.717, 4.772, 1.487], [8.913, 10.15, 10.231], [8.678, 10.423, 3.277], [3.907, 4.966, 10.509], [2.58, 10.423, 4.366], [5.856, 8.432, 7.209], [7.441, 0.058, 5.908], [0.84, 8.476, 8.684], [6.956, 0.948, 1.038], [6.912, 8.311, 1.388], [4.773, 6.35, 5.045], [4.918, 2.037, 10.048]], "Ca": [[2.319, 2.656, 1.917], [1.998, 5.37, 4.596], [4.199, 9.355, 10.006], [0.722, 0.519, 6.567], [6.408, 3.305, 2.91]], "O": [[8.062, 4.267, 1.468], [6.051, 10.254, 7.119], [5.768, 7.973, 0.147], [7.369, 1.835, 6.409], [2.837, 5.763, 1.094], [0.023, 3.244, 1.774], [6.282, 2.644, 0.652], [10.243, 2.549, 6.241], [5.174, 1.757, 4.331], [9.939, 6.247, 2.408], [10.27, 9.02, 7.193], [4.222, 9.73, 4.013], [10.065, 8.822, 10.051], [3.641, 6.881, 3.847], [7.898, 8.854, 6.12], [3.576, 1.019, 9.463], [3.456, 5.305, 8.801], [0.854, 8.283, 1.575], [8.708, 8.603, 3.54], [9.585, 6.966, 8.304], [2.205, 7.695, 9.701], [5.883, 5.088, 4.414], [2.699, 1.18, 5.524], [5.686, 5.321, 10.438], [1.278, 2.054, 8.465], [8.968, 0.618, 4.931], [6.084, 2.387, 8.604], [6.763, 10.162, 4.268], [2.202, 0.472, 2.786], [5.98, 0.42, 10.078], [6.124, 8.011, 2.945], [4.544, 3.264, 6.538], [1.427, 9.377, 5.064], [3.435, 8.607, 1.544], [3.769, 5.981, 6.401], [8.164, 3.742, 4.494], [5.526, 0.474, 2.064], [0.268, 6.834, 4.983], [1.341, 0.701, 0.315], [1.928, 4.092, 6.596], [3.806, 3.244, 0.235], [8.727, 1.35, 0.081], [7.978, 1.512, 2.56], [8.108, 7.248, 0.65], [5.752, 7.698, 5.58], [10.211, 5.788, 0.023], [10.116, 0.26, 2.25], [8.225, 10.156, 8.59], [4.403, 8.157, 8.091], [7.071, 4.618, 6.691], [1.68, 10.053, 8.523], [1.67, 7.453, 7.341], [7.888, 5.216, 9.412], [10.137, 4.316, 8.394], [8.042, 6.444, 4.724], [7.825, 9.814, 1.177], [7.065, 7.663, 8.29], [3.08, 3.56, 3.85]], "Si": [[1.964, 0.891, 9.341], [7.349, 5.014, 5.151], [9.469, 5.561, 9.059], [5.385, 0.314, 3.637]]}}, "run_times": ["melt and quench on the learned potential PET-MAD-S 1.6 (with VASP's single points, to correct its pressure), 6 runs (97 to 100 atoms): 5,249 to 7,150 s each on 4 vCPUs (AMD EPYC).", "r²SCAN+rVV10 relaxation in VASP, 6 runs (97 to 100 atoms): 255 to 456 s each on 16 vCPUs (AMD EPYC, Intel Xeon).", "r²SCAN response to a field in VASP, 4 runs (97 to 100 atoms): 816 to 1,364 s each on 16 vCPUs (AMD EPYC).", "r²SCAN+rVV10 force constants in VASP, 4 runs (97 to 100 atoms): 451 to 684 s each on 16 vCPUs (AMD EPYC, Intel Xeon).", "r²SCAN+rVV10 elastic constants in VASP, 6 runs (97 to 100 atoms): 676 to 1,178 s each on 16 vCPUs (AMD EPYC).", "HSE06 levels in VASP, 4 runs (97 to 100 atoms): 101 to 148 s each on 16 vCPUs (AMD EPYC).", "r²SCAN optical spectrum in VASP, 4 runs (97 to 100 atoms): 256 to 621 s each on 16 vCPUs (AMD EPYC)."]}